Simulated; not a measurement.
{"formula": "LiTl2SrI5", "space_group": "Cmc2_1", "property": "relaxed structure and formation energy", "method": {"name": "r²SCAN+rVV10", "program": "our DFT code"}, "notes": ["The values with spin–orbit coupling rest on a further run, with no atom moved. All the others leave it out. In our tests on six compounds, our DFT code and VASP differed by 0.01 eV per atom on average in the coupling's effect on the formation energy.", "The hull is built from a list of measured and predicted phases of these elements, in the same method. Most of those were relaxed by a learned potential and then loosely by DFT, which in a few left the potential's cell as it was.", "Without spin–orbit coupling, which lowers free atoms of Tl, Pb, Bi and Po, the cohesive energy is too high.", "A label such as Tl1 counts that element's sites, in the structure's order.", "The formation energy is relative to bcc Li, hcp Tl, fcc Sr (ferromagnetic in r²SCAN+rVV10, unlike the real metal; the moments lower that metal by about 8 meV per Sr atom) and solid I₂.", "Our list of phases has no other structure of this formula, so none was compared.", "Without spin–orbit coupling, the gap in r²SCAN+rVV10 of a halide of Tl or Pb is typically about 10% too narrow.", "With spin–orbit coupling a gap in r²SCAN+rVV10 is usually too narrow, so it needn't be nearer the real one than the gap without."], "values": {"formation_energy_eV_per_atom": -1.273, "energy_above_hull_meV_per_atom": 6, "cohesive_energy_eV_per_atom": 3.0, "band_gap_eV": 3.2, "gap_is_direct": true, "least_direct_gap_eV": 3.2, "density_g_per_cm3": 5.48, "volume_Å3_per_atom": 38.31, "magnetic_order": "none", "formation_energy_with_spin_orbit_eV_per_atom": -1.224, "band_gap_with_spin_orbit_eV": 2.72, "least_direct_gap_with_spin_orbit_eV": 2.76, "dimensions_of_bonding": 3, "is_polar": true, "nearest_neighbours_Å": {"Li–I": 2.67, "Sr–I": 3.23, "Tl–I": 3.44}, "neighbours": {"Li": "4 I (1 at 2.67, 2 at 2.75 and 1 at 2.87 Å) [LiI₄ tetrahedron, angles 99 to 118°]", "Tl1": "7 I at 3.44 to 3.90 Å [1 more I at 4.19 Å]", "Tl2": "8 I at 3.48 to 3.94 Å", "Sr": "6 I at 3.23 to 3.29 Å [SrI₆ octahedron, angles 85 to 94°]", "I1": "1 Li at 2.67 Å and 4 Tl (2 at 3.44 and 2 at 3.48 Å)", "I2": "1 Sr at 3.23 Å and 4 Tl (2 at 3.51 and 2 at 3.53 Å)", "I3": "1 Li at 2.87 Å, 2 Sr at 3.29 Å and 3 Tl (1 at 3.90 and 2 at 3.94 Å)", "I4": "2 Sr at 3.25 Å (93° apart) and 3 Tl (2 at 3.69 and 1 at 3.73 Å)", "I5": "2 Li at 2.75 Å (118° apart), 1 Sr at 3.28 Å and 1 Tl at 3.71 Å"}, "lowest_mixture_of_other_formulas": [{"formula": "TlSr2I5", "space_group": "P2_1/c", "share_of_atoms": 0.444, "formation_energy_eV_per_atom": -1.652, "structure_is_from": "the Materials Project"}, {"formula": "TlI", "space_group": "Cmcm", "share_of_atoms": 0.333, "formation_energy_eV_per_atom": -0.724, "structure_is_from": "the Materials Project"}, {"formula": "LiI", "space_group": "Fm-3m", "share_of_atoms": 0.222, "formation_energy_eV_per_atom": -1.365, "structure_is_from": "the Materials Project"}], "energy_above_that_mixture_meV_per_atom": 6}, "structure": {"cell": {"a": 4.726, "b": 20.139, "c": 14.492}, "sites": [["Li", "4a", 0, 0.0507, 0], ["Tl", "4a", 0, 0.3793, 0.0938], ["Tl", "4a", 0, 0.3938, 0.7428], ["Sr", "4a", 0, 0.3008, 0.4001], ["I", "4a", 0, 0.0076, 0.6656], ["I", "4a", 0, 0.1407, 0.4153], ["I", "4a", 0, 0.1874, 0.0568], ["I", "4a", 0, 0.2088, 0.7462], ["I", "4a", 0, 0.4634, 0.4046]], "relaxed_in": "r²SCAN+rVV10", "before_relaxation": {"source": "a calculated one from the Alexandria database", "space_group": "Cmc2_1", "cell": {"a": 4.754, "b": 20.556, "c": 15.391}, "sites": [["Li", "4a", 0, 0.0561, 0], ["Tl", "4a", 0, 0.3753, 0.0975], ["Tl", "4a", 0, 0.4066, 0.7617], ["Sr", "4a", 0, 0.2957, 0.3955], ["I", "4a", 0, 0.006, 0.6568], ["I", "4a", 0, 0.1379, 0.4233], ["I", "4a", 0, 0.1906, 0.0434], ["I", "4a", 0, 0.2158, 0.7484], ["I", "4a", 0, 0.4566, 0.4041]]}}, "notes_on_the_results": {"notes": ["DFT reaches this structure both by itself and after a learned potential has taken the relaxation's first steps. No distortion of lower symmetry was looked for, except any that an order of spins or orbitals brings, so the crystal may be unstable against one.", "Through its 4 I, Li shares edges with 2 Tl and 2 Sr, and corners with 2 Li (Li–I–Li 118°) and 5 Tl. Through its 7 I, Tl1 shares faces with 2 Tl, edges with 4 Tl and 3 Sr, and corners with 3 Li, 4 Tl and 2 Sr. Through its 8 I, Tl2 shares faces with 2 Tl, edges with 2 Li, 4 Tl and 3 Sr, and corners with 2 Li, 4 Tl and 3 Sr. Through its 6 I, Sr shares edges with 2 Li, 6 Tl and 2 Sr, and corners with 5 Tl.", "No moments survive from a start with parallel spins.", "The band gap is direct, at the zone-boundary point k = (0, 1, 0). Here k is in the reciprocal axes of the conventional cell."], "on_the_method": {"known_error": "On compounds with a large volume per atom in our tests, it missed measured formation enthalpies by 0.06 eV per atom and volumes by 1.7% on average. Its competing phases and elements may have used any of our builds. Put on one zero, their energies agreed within 0.13 meV per atom in nine of ten, but about one magnetic run in fifty ended in another state."}}, "run_times": {"relaxation_and_ground_state": ["The learned potential PET-MAD, first guess at the structure, which DFT may not use (18 atoms): 10 s on 4 vCPUs (AMD EPYC).", "Our DFT code, r²SCAN+rVV10 single point, 2 runs (18 atoms, 20 k-points, spin-polarised): 9 to 13 s each on 16 vCPUs (AMD EPYC).", "Our DFT code, r²SCAN+rVV10 single point (18 atoms, 10 k-points): 21 s on 4 vCPUs (Intel Xeon).", "Our DFT code, r²SCAN+rVV10 relaxation, 4 runs (18 atoms): from 13 s (10 k-points, 6 steps) to 15 s (81 k-points, 2 steps) on 16 vCPUs, summing to 57 s.", "Our DFT code, r²SCAN+rVV10 single point with band energies, 2 runs (18 atoms, 20 k-points): 7 s (bands at 9 k-points) and 20 s (bands at 27 k-points) on 16 vCPUs.", "Our DFT code, r²SCAN+rVV10+SOC single point with band energies, 2 runs (18 atoms, 10 k-points): 19 s (bands at 8 k-points) and 20 s (with a search for the band edges over many further k-points) on 16 vCPUs (AMD EPYC).", "Together these used 41 vCPU-minutes."]}}